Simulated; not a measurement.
{"formula": "SrMoSiO5", "space_group": "C2/c", "property": "dielectric response", "method": {"name": "r²SCAN+U (U = 2.7 eV on Mo) finite displacements for the vibrations and the Born charges, by forces and Berry phases, and PBEsol+U (U = 4.38 eV on Mo) perturbation theory for the electronic permittivity, at 0 K, in its magnetic order", "program": "dft", "known_error": "In our tests on magnetic insulators, nearly all with a U, PBEsol's electronic permittivity on its own structures was typically 17% above the measured one (17 crystals, whose mean errors ran from 5 to 40%), and in CrN, where it stood in as it does here, both permittivities were about 35% above those of one measured film, but no tested crystal had a moment on a 4d or 5d metal."}, "notes": ["The indices and the reflectance, at normal incidence, hold well below the gap and above the vibrations, and the polarisability is by Clausius and Mossotti's relation. A single permittivity is a mean over directions, and the single index and the reflectance follow from the mean electronic permittivity. The principal indices are listed lowest first, and the birefringence is their spread.", "Tensors have x along a and y in the plane of a and b, and a Born tensor is that of the atom at its site's listed position, with a row for each direction of the field. An element's sites are numbered in the structure's order.", "The listed frequencies are harmonic, at Γ and transverse, with each degenerate set given once. Stability away from Γ wasn't calculated.", "The remaining notes are on the crystal's structure and ground state.", "The gap in r²SCAN+U may be too narrow, but a U on Mo or W can also open a gap in a crystal that is really a metal.", "r²SCAN+U can choose the wrong magnetic order, or give one to a crystal that really has none."], "caution": "Some of these results are doubtful; see the notes after them.", "structure": {"cell": {"a": 6.795, "b": 9.088, "c": 7.295, "beta": 114.25}, "sites": [["Sr", "4e", 0, 0.3338, 0.25], ["Mo", "4a", 0, 0, 0], ["Si", "4e", 0, 0.6852, 0.25], ["O", "4e", 0, 0.0629, 0.25], ["O", "8f", 0.0975, 0.2145, 0.6197], ["O", "8f", 0.1838, 0.4258, 0.9045]], "relaxed_in": "r²SCAN+U (U = 2.7 eV on Mo)", "starting_structure": "a calculated one from the Alexandria database"}, "values": {"static_permittivity": 17.7, "electronic_permittivity": 6.28, "ionic_permittivity": 11.4, "refractive_index": 2.51, "principal_refractive_indices": [1.964, 1.975, 3.328], "birefringence": 1.364, "reflectance_below_the_gap": 0.184, "electronic_polarisability_Å3_per_formula_unit": 15.6, "static_permittivity_tensor": [[12.9, 0, -6.4], [0, 10.2, 0], [-6.4, 0, 30.1]], "electronic_permittivity_tensor": [[4.98, 0, -2.61], [0, 3.9, 0], [-2.61, 0, 9.96]], "born_charges_e": [{"site": "Sr", "mean": 2.55, "tensor": [[2.62, 0, 0.16], [0, 2.76, 0], [0.15, 0, 2.27]]}, {"site": "Mo", "mean": 5.52, "tensor": [[3.87, 0.15, -1.98], [0.65, 4.21, 0.29], [1.27, 1.3, 8.47]]}, {"site": "Si", "mean": 3.57, "tensor": [[3.32, 0, 0.72], [0, 3.92, 0], [-0.12, 0, 3.46]]}, {"site": "O1", "mean": -3.05, "tensor": [[-0.9, 0, 2.58], [0, -1.69, 0], [-0.28, 0, -6.56]]}, {"site": "O2", "mean": -2.04, "tensor": [[-1.73, 0.23, 0.1], [0.28, -2.57, -0.7], [0.2, -0.73, -1.81]]}, {"site": "O3", "mean": -2.26, "tensor": [[-2.72, -0.72, -0.84], [-0.69, -2.03, -0.43], [-0.71, -0.59, -2.01]]}], "infrared_active_frequencies_cm-1": [72, 142, 152, 178, 208, 233, 265, 283, 287, 304, 316, 320, 325, 377, 435, 467, 483, 527, 540, 610, 837, 847, 862, 880], "permittivity_that_each_adds": [2.66, 0.13, 0.07, 0.93, 0.18, 0.55, 0.23, 0.26, 1.98, 0.27, 0.08, 0.88, 0.66, 0.21, 0.06, 0.0, 0.11, 0.03, 0.15, 1.21, 0.35, 0.18, 0.15, 0.12], "other_optical_frequencies_cm-1": [61, 113, 149, 159, 209, 255, 260, 295, 315, 328, 355, 387, 447, 519, 540, 542, 639, 848, 864, 895, 900], "highest_polar_longitudinal_frequency_cm-1": 975}, "ground_state": {"method": "r²SCAN+U", "program": "dft", "energy_above_hull_meV_per_atom": 2, "magnetic_order": "antiferromagnetic"}, "notes_on_the_results": {"notes": ["Perturbation theory here doesn't take r²SCAN with spin, so the electronic permittivity is PBEsol+U's, on the same structure. HSE06 gave no electronic permittivity. The response to a field didn't converge with the k-points of our usual mesh, and no finer one was run. So PBEsol stood in for HSE06, with a U of 4.38 eV on Mo. In our tests PBEsol+U's value was 8 to 34% above HSE06's in seven magnets, and 81% in one with a narrow gap, so it doesn't compare well with another crystal's in HSE06.", "Of the 11.4 that the ions add to the mean permittivity, 2.66 comes from the vibration at 72 cm⁻¹ (kinetic energy 66% Sr, 20% Mo and 12% O), 1.98 from that at 287 cm⁻¹ (57% O and 41% Mo) and 1.21 from that at 610 cm⁻¹ (90% O). The polar vibrations' mean frequency, weighted by what each adds and taken over inverse squares, is 135 cm⁻¹.", "The lowest optical vibration's kinetic energy is 93% Sr, and the highest one's 85% O and 15% Si.", "With so narrow a gap the electronic permittivity can be far off.", "The structure's symmetry forbids piezoelectricity.", "For comparison, the crystal was relaxed again and calculated wholly in PBEsol, with a U of 4.38 eV on Mo. Its volume there is 0.6% smaller. Its gap on the k-mesh is then 1.13 eV. That gives a mean electronic permittivity of 6.16 and a static one of 16.8, with the lowest vibration at 58 cm⁻¹. That relaxation, and any run in PBEsol with phonons or Berry phases, count in this record's times, but not in its values.", "A separate calculation in HSE06, on the structure that is given, and free to go on to a finer k-mesh, gave a mean electronic permittivity of 6.48."]}, "run_times": {"this_property": ["r²SCAN+U finite-difference Γ-point phonons with their ground state (32 atoms, 60 k-points, spin-polarised): 23 min on 16 vCPUs (Intel Xeon).", "r²SCAN+U single point with Berry-phase polarisation, 25 runs (32 atoms, 120 k-points, spin-polarised): 51 s to 2.7 min each on 16 vCPUs, summing to 44 min.", "HSE06 single point (32 atoms, 24 k-points, spin-polarised): 9.7 min on 16 vCPUs (Intel Xeon).", "HSE06 DFPT permittivity and Born charges with their ground state (32 atoms, 24 k-points, spin-polarised): 38 min on 32 vCPUs (AMD EPYC).", "PBEsol+U single point, 2 runs (32 atoms, 24 k-points, spin-polarised): 15 to 21 s each on 4 vCPUs (AMD EPYC).", "PBEsol+U single point, 2 runs (32 atoms, 96 k-points, spin-polarised): 15 to 20 s each on 16 vCPUs (AMD EPYC).", "PBEsol+U search for the lowest filling of the orbitals (32 atoms, 8 k-points, spin-polarised, light settings): 93 s on 4 vCPUs (AMD EPYC).", "PBEsol+U single point with band energies, 6 runs (32 atoms, 96 k-points, spin-polarised): from 22 s (bands at 17 k-points) to 47 s (bands at 71 k-points) on 16 vCPUs, summing to 3.0 min.", "PBEsol+U DFPT permittivity and Born charges with their ground state (32 atoms, 60 k-points, further k-points of its own for the field's response, spin-polarised): 3.8 min on 16 vCPUs (AMD EPYC).", "PBEsol+U relaxation (32 atoms, 24 k-points, spin-polarised, 6 steps): 16 s on 16 vCPUs (AMD EPYC).", "PBEsol+U DFPT Γ-point phonons, permittivity and Born charges with their ground state (32 atoms, 60 k-points, 6×6×6 k-mesh for the density and further k-points of its own for the field's response, spin-polarised): 17 min on 32 vCPUs (Intel Xeon).", "Together these used 52 vCPU-hours."]}}